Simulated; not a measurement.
{"formula": "Au2PtAl", "space_group": "P4mm", "property": "optical response and colour of a metal", "method": {"name": "r²SCAN", "program": "dft", "known_error": "In our tests on 21 metals, its reflectance near 633 nm missed the measured one by 4 percentage points in the median, but by 19 to 28 in copper, TiN and AuAl₂, and in an earlier test by 38 in VN."}, "notes": ["The spectrum is that of independent particles, without local fields or spin–orbit coupling. The free electrons' damping isn't calculated, but taken as 0.1 eV. The transitions between bands are smeared by 0.1 eV, and their lifetimes, which would smooth peaks and dips, are left out.", "A reflectance is a flat surface's at normal incidence, and the colour is that of its mirror reflection in daylight. They and ε are means over polarisations. The film is free-standing and has that mean ε, and the sunlight is AM1.5G. The sphere is far smaller than the wavelength, and a value for a range is a mean over photon energy.", "r²SCAN puts the filled d bands of Au too high, so any transitions from them begin too low, in a true metal by some tenths of an eV.", "The lowest plasmon is taken as the first energy at which ε₁ rises through zero with an ε₂ under 2, or under 5 if that zero is sharp."], "values": {"unscreened_plasma_energy_of_free_electrons_eV": 7.01, "least_unscreened_plasma_energy_over_polarisations_eV": 6.57, "polarisation_of_plasmon_and_onset": "along c", "lowest_plasmon_eV": null, "interband_onset_eV": null, "reflectance_percent": {"450 nm": 52, "550 nm": 63, "633 nm": 75, "650 nm": 76}, "permittivity_at_633_nm": {"ε1": -14, "ε2": 10}, "interband_ε2": {"0.5 eV": 81, "0.75 eV": 38, "1 eV": 35, "1.25 eV": 30, "1.5 eV": 20, "2 eV": 9.0, "3 eV": 8.8, "5 eV": 5.8}, "plasmonic_quality_−ε1/ε2_at_633_nm": 1.4, "colour_CIELAB": {"L*": 84, "a*": 6, "b*": 11, "C*": 13}, "sunlight_absorbed_by_an_opaque_piece_percent": 27, "daylight_through_a_10_nm_film_percent": 38, "width_of_hyperbolic_range_eV": 0.0, "absorption_of_a_small_sphere_in_water_um2_per_um3": {"400 to 700 nm": 24, "700 to 1350 nm": 2.9}, "mean_interband_ε2_from_800_to_2500_nm": 38}, "structure": {"cell": {"a": 2.94, "c": 7.42}, "sites": [["Au", "1a", 0, 0, 0], ["Au", "1b", 0.5, 0.5, 0.2839], ["Pt", "1a", 0, 0, 0.5637], ["Al", "1b", 0.5, 0.5, 0.7628]], "relaxed_in": "r²SCAN", "starting_structure": "a calculated one from the Alexandria database"}, "ground_state": {"method": "r²SCAN", "program": "dft", "energy_above_hull_meV_per_atom": 114, "magnetic_order": "none"}, "notes_on_the_results": {"notes": ["The free electrons' plasma energy is 7.01 eV (6.6 across c and 7.8 along c). The plasmon is given for light polarised along c, where the crystal conducts best. That polarisation's ε₁ first rises through zero at 4.94 eV, but with an ε₂ of 5.6 that is too damped to count as a plasmon. That polarisation has no plasmon up to 24 eV.", "Up to 8 eV, the mean ε₂ of the transitions between bands has a local peak of 81 at 0.5 eV. For light polarised along c, the ε₂ of the transitions between bands is already over 1 at 0.3 eV, the lowest energy that is looked at, so no onset is given.", "At 633 nm, depending on the polarisation, it reflects 73% across c and 80% along c, a contrast of 7 points.", "The absorption of a small sphere of it in water has no strong, clear peak between 0.5 and 5 eV, but rises to 65 μm² per μm³ by 5 eV. The sphere's plasmon needs ε₁ near −3.5 and a small ε₂.", "From 4.82 eV to 4.94 eV, ε₁ is negative for one polarisation and positive for another, and that is the widest of several such stretches. But to count as hyperbolic it has to be larger in size than ε₂ in both, and no such range is 0.05 eV wide. Within that stretch it comes nearest at 4.88 eV, where ε is 0.11 + 6.0i across c and −0.10 + 5.6i along c.", "The remaining notes are on the crystal's structure and ground state.", "The crystal's relaxation began in space group Pmm2 with 4 atoms in the primitive cell, and ended within 0.03 Å of the higher symmetry of space group P4mm."]}, "run_times": {"this_property": ["r²SCAN single point with independent-particle optics (4 atoms, 968 k-points, 484-point k-mesh for the optics, 56 bands, k·p interpolation between the k-points): 72 s on 4 vCPUs (Intel Xeon)."]}}